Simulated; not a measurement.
{"series": "Ions by the loss of OEt from Se(OEt)X, in the gas", "what_changes": "the ligand X", "about": "These values are gathered from the members' own records, and the series may have further members that aren't given here. A pair of members is compared in the methods that have both. The methods disagree on it if two put it in opposite orders, each by more than any stated margin, and it's otherwise too close to tell if one is within that margin. Signs are counted likewise. A percentage is null where the mean size is within the margin. Agreement between methods doesn't show that they're right.", "quantities": [{"quantity": "the threshold at 0 K of dissociative attachment, with the electron on what is lost, in eV", "methods_and_checks": ["A threshold is the least energy that an electron has to bring for the parts at rest, with no barrier or resonance calculated, and a negative one means that the step gives out energy. Single points in PySCF, in a triple-zeta basis with diffuse functions (quadruple zeta for CCSD(T)), on ωB97X-D3(BJ) structures, with a shared spin–orbit shift and, unless the value is vertical, zero-point energy. A member may never have been made. Each ion has the lowest form that any start reached. Other isomers weren't searched for, and may lie lower. Thresholds of attachment aren't checked against measurements."], "members": [{"member": "e⁻ + SeH(OEt) → SeH + OEt⁻ (X = H)", "ωB97M-V": 0.52, "PBE0-D3(BJ)": 0.55, "r²SCAN-D4": 0.46, "B2GP-PLYP-D3(BJ)": 0.52, "CCSD(T)": 0.55}, {"member": "e⁻ + SeCl(OEt) → SeCl + OEt⁻ (X = Cl)", "ωB97M-V": 0.71, "PBE0-D3(BJ)": 0.73, "r²SCAN-D4": 0.68, "B2GP-PLYP-D3(BJ)": 0.74, "CCSD(T)": 0.76}, {"member": "e⁻ + Se(OH)(OEt) → Se(OH) + OEt⁻ (X = OH, hydroxo)", "ωB97M-V": 0.81, "PBE0-D3(BJ)": 0.82, "r²SCAN-D4": 0.76, "B2GP-PLYP-D3(BJ)": 0.82, "CCSD(T)": 0.86}, {"member": "e⁻ + Se(OEt)2 → Se(OEt) + OEt⁻ (X = OEt, ethoxo)", "ωB97M-V": 0.79, "PBE0-D3(BJ)": 0.79, "r²SCAN-D4": 0.72, "B2GP-PLYP-D3(BJ)": 0.79, "CCSD(T)": 0.86}], "agreement": {"margin": 0.05, "all methods": {"on_each_member's_sign": {"agree": 4, "disagree": 0}, "on_each_pair's_order": {"agree": 4, "disagree": 0, "too_close_to_tell": 2}}, "PBE0-D3(BJ) against ωB97M-V": {"on_each_member's_sign": {"agree": 4, "disagree": 0}, "on_each_pair's_order": {"agree": 5, "disagree": 0, "too_close_to_tell": 1}, "mean_difference": 0.015, "mean_absolute_difference_as_percent_of_the_mean_size": 2.1, "mean_absolute_difference_in_changes_between_members_as_percent_of_their_mean_size": 10.5}, "r²SCAN-D4 against ωB97M-V": {"on_each_member's_sign": {"agree": 4, "disagree": 0}, "on_each_pair's_order": {"agree": 4, "disagree": 0, "too_close_to_tell": 2}, "mean_difference": -0.0525, "mean_absolute_difference_as_percent_of_the_mean_size": 7.4, "mean_absolute_difference_in_changes_between_members_as_percent_of_their_mean_size": 13.7}, "B2GP-PLYP-D3(BJ) against ωB97M-V": {"on_each_member's_sign": {"agree": 4, "disagree": 0}, "on_each_pair's_order": {"agree": 4, "disagree": 0, "too_close_to_tell": 2}, "mean_difference": 0.01, "mean_absolute_difference_as_percent_of_the_mean_size": 1.4, "mean_absolute_difference_in_changes_between_members_as_percent_of_their_mean_size": 10.5}, "CCSD(T) against ωB97M-V": {"on_each_member's_sign": {"agree": 4, "disagree": 0}, "on_each_pair's_order": {"agree": 5, "disagree": 0, "too_close_to_tell": 1}, "mean_difference": 0.05, "mean_absolute_difference_as_percent_of_the_mean_size": 7.1, "mean_absolute_difference_in_changes_between_members_as_percent_of_their_mean_size": 12.6}}}, {"quantity": "the threshold at 0 K of dissociative ionisation, in eV", "methods_and_checks": ["A threshold is the least energy that an electron has to bring for the parts at rest, with no barrier or resonance calculated, and a negative one means that the step gives out energy. Single points in PySCF, in a triple-zeta basis with diffuse functions (quadruple zeta for CCSD(T)), on ωB97X-D3(BJ) structures, with a shared spin–orbit shift and, unless the value is vertical, zero-point energy. A member may never have been made. Each ion has the lowest form that any start reached. Other isomers weren't searched for, and may lie lower. The check that follows covers only the members that are marked as within it. On 16 measured thresholds of dissociative ionisation (of halomethanes, three hydrides and three carbonyls), ωB97M-V is off by a mean of 0.25 eV (2.1%), which passes the limit of 3% that was set beforehand, as do its trends."], "members": [{"member": "e⁻ + SeH(OEt) → SeH⁺ + OEt + 2 e⁻ (X = H)", "note": "OEt keeps 1 imaginary mode, of up to 64i cm⁻¹, which pushing the atoms that way didn't remove.", "ωB97M-V": 11.84, "PBE0-D3(BJ)": 11.79, "r²SCAN-D4": 11.78, "B2GP-PLYP-D3(BJ)": 11.85, "CCSD(T)": 11.95}, {"member": "e⁻ + SeCl(OEt) → SeCl⁺ + OEt + 2 e⁻ (X = Cl)", "note": "OEt keeps 1 imaginary mode, of up to 64i cm⁻¹, which pushing the atoms that way didn't remove.", "ωB97M-V": 11.59, "PBE0-D3(BJ)": 11.47, "r²SCAN-D4": 11.41, "B2GP-PLYP-D3(BJ)": 11.62, "CCSD(T)": 11.75}, {"member": "e⁻ + Se(OH)(OEt) → Se(OH)⁺ + OEt + 2 e⁻ (X = OH, hydroxo)", "note": "OEt keeps 1 imaginary mode, of up to 64i cm⁻¹, which pushing the atoms that way didn't remove.", "ωB97M-V": 11.48, "PBE0-D3(BJ)": 11.38, "r²SCAN-D4": 11.33, "B2GP-PLYP-D3(BJ)": 11.5, "CCSD(T)": 11.66}, {"member": "e⁻ + Se(OEt)2 → Se(OEt)⁺ + OEt + 2 e⁻ (X = OEt, ethoxo)", "note": "OEt keeps 1 imaginary mode, of up to 64i cm⁻¹, which pushing the atoms that way didn't remove.", "ωB97M-V": 10.89, "PBE0-D3(BJ)": 10.74, "r²SCAN-D4": 10.66, "B2GP-PLYP-D3(BJ)": 10.87, "CCSD(T)": 11.08}], "agreement": {"margin": 0.05, "all methods": {"on_each_member's_sign": {"agree": 4, "disagree": 0}, "on_each_pair's_order": {"agree": 6, "disagree": 0}}, "PBE0-D3(BJ) against ωB97M-V": {"on_each_member's_sign": {"agree": 4, "disagree": 0}, "on_each_pair's_order": {"agree": 6, "disagree": 0}, "mean_difference": -0.105, "mean_absolute_difference_as_percent_of_the_mean_size": 0.9, "mean_absolute_difference_in_changes_between_members_as_percent_of_their_mean_size": 10.8}, "r²SCAN-D4 against ωB97M-V": {"on_each_member's_sign": {"agree": 4, "disagree": 0}, "on_each_pair's_order": {"agree": 6, "disagree": 0}, "mean_difference": -0.155, "mean_absolute_difference_as_percent_of_the_mean_size": 1.4, "mean_absolute_difference_in_changes_between_members_as_percent_of_their_mean_size": 18.2}, "B2GP-PLYP-D3(BJ) against ωB97M-V": {"on_each_member's_sign": {"agree": 4, "disagree": 0}, "on_each_pair's_order": {"agree": 6, "disagree": 0}, "mean_difference": 0.01, "mean_absolute_difference_as_percent_of_the_mean_size": 0.2, "mean_absolute_difference_in_changes_between_members_as_percent_of_their_mean_size": 5.4}, "CCSD(T) against ωB97M-V": {"on_each_member's_sign": {"agree": 4, "disagree": 0}, "on_each_pair's_order": {"agree": 6, "disagree": 0}, "mean_difference": 0.16, "mean_absolute_difference_as_percent_of_the_mean_size": 1.4, "mean_absolute_difference_in_changes_between_members_as_percent_of_their_mean_size": 8.8}}}, {"quantity": "the threshold at 0 K of dissociative attachment, with the electron on what remains, in eV", "methods_and_checks": ["A threshold is the least energy that an electron has to bring for the parts at rest, with no barrier or resonance calculated, and a negative one means that the step gives out energy. Single points in PySCF, in a triple-zeta basis with diffuse functions (quadruple zeta for CCSD(T)), on ωB97X-D3(BJ) structures, with a shared spin–orbit shift and, unless the value is vertical, zero-point energy. A member may never have been made. Each ion has the lowest form that any start reached. Other isomers weren't searched for, and may lie lower. Thresholds of attachment aren't checked against measurements."], "members": [{"member": "e⁻ + SeH(OEt) → SeH⁻ + OEt (X = H)", "note": "OEt keeps 1 imaginary mode, of up to 64i cm⁻¹, which pushing the atoms that way didn't remove.", "ωB97M-V": -0.01, "PBE0-D3(BJ)": -0.08, "r²SCAN-D4": -0.16, "B2GP-PLYP-D3(BJ)": 0.07, "CCSD(T)": 0.08}, {"member": "e⁻ + SeCl(OEt) → SeCl⁻ + OEt (X = Cl)", "note": "OEt keeps 1 imaginary mode, of up to 64i cm⁻¹, which pushing the atoms that way didn't remove.", "ωB97M-V": -0.14, "PBE0-D3(BJ)": -0.15, "r²SCAN-D4": -0.16, "B2GP-PLYP-D3(BJ)": -0.03, "CCSD(T)": -0.02}, {"member": "e⁻ + Se(OH)(OEt) → Se(OH)⁻ + OEt (X = OH, hydroxo)", "note": "OEt keeps 1 imaginary mode, of up to 64i cm⁻¹, which pushing the atoms that way didn't remove.", "ωB97M-V": 0.64, "PBE0-D3(BJ)": 0.61, "r²SCAN-D4": 0.58, "B2GP-PLYP-D3(BJ)": 0.73, "CCSD(T)": 0.74}, {"member": "e⁻ + Se(OEt)2 → Se(OEt)⁻ + OEt (X = OEt, ethoxo)", "note": "OEt keeps 1 imaginary mode, of up to 64i cm⁻¹, which pushing the atoms that way didn't remove.", "ωB97M-V": 0.52, "PBE0-D3(BJ)": 0.49, "r²SCAN-D4": 0.46, "B2GP-PLYP-D3(BJ)": 0.62, "CCSD(T)": 0.64}], "agreement": {"margin": 0.05, "all methods": {"on_each_member's_sign": {"agree": 2, "disagree": 1, "too_close_to_tell": 1}, "on_each_pair's_order": {"agree": 5, "disagree": 0, "too_close_to_tell": 1}}, "PBE0-D3(BJ) against ωB97M-V": {"on_each_member's_sign": {"agree": 3, "disagree": 0, "too_close_to_tell": 1}, "on_each_pair's_order": {"agree": 6, "disagree": 0}, "mean_difference": -0.035, "mean_absolute_difference_as_percent_of_the_mean_size": 10.7, "mean_absolute_difference_in_changes_between_members_as_percent_of_their_mean_size": 6.3}, "r²SCAN-D4 against ωB97M-V": {"on_each_member's_sign": {"agree": 3, "disagree": 0, "too_close_to_tell": 1}, "on_each_pair's_order": {"agree": 5, "disagree": 0, "too_close_to_tell": 1}, "mean_difference": -0.0725, "mean_absolute_difference_as_percent_of_the_mean_size": 22.1, "mean_absolute_difference_in_changes_between_members_as_percent_of_their_mean_size": 13.6}, "B2GP-PLYP-D3(BJ) against ωB97M-V": {"on_each_member's_sign": {"agree": 2, "disagree": 0, "too_close_to_tell": 2}, "on_each_pair's_order": {"agree": 6, "disagree": 0}, "mean_difference": 0.095, "mean_absolute_difference_as_percent_of_the_mean_size": 29.0, "mean_absolute_difference_in_changes_between_members_as_percent_of_their_mean_size": 3.5}, "CCSD(T) against ωB97M-V": {"on_each_member's_sign": {"agree": 2, "disagree": 0, "too_close_to_tell": 2}, "on_each_pair's_order": {"agree": 6, "disagree": 0}, "mean_difference": 0.107, "mean_absolute_difference_as_percent_of_the_mean_size": 32.8, "mean_absolute_difference_in_changes_between_members_as_percent_of_their_mean_size": 3.8}}}]}